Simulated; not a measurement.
{"formula": "Zr3WN6", "space_group": "Cmc2_1", "property": "Raman spectrum", "method": {"name": "harmonic modes at Γ, from force constants, Born charges and Raman tensors by perturbation theory in r²SCAN, with Placzek's formula for a powder's areas at 532 nm and 300 K, off resonance", "program": "The DFT code, with our own scripts for the modes, their symmetries and their areas", "known_error": "In our tests on 40 insulators, half of 110 measured Raman lines were met within 1.4%, and nine in ten within 7%; the line of largest area was the one that is measured strongest in 8 of 10 crystals (whose spectra we took from memory), and no efficiency was set against a measured one."}, "notes": ["Strongest means of largest area. Widths aren't calculated, and a narrow line may stand taller.", "Only a few kinds of bond are examined in naming a mode's motion, so it may also stretch others.", "Polar modes are given at their transverse frequencies, with only the Raman area that is scattered within about 15 cm⁻¹ of those. Their longitudinal and oblique waves scatter at other frequencies, and are left out of the lines, the total and the shares.", "Stability away from Γ wasn't calculated.", "The values leave out spin–orbit coupling.", "The remaining notes are on the crystal's structure and ground state.", "The gap in r²SCAN is typically 20 to 30% too narrow, by our tests."], "caution": "Some of these results are doubtful; see the notes after them.", "values": {"lines_allowed_by_symmetry": 57, "strongest_line_cm-1": 931, "strongest_line_percent_of_area": 19, "strongest_line_efficiency_1e-9_per_cm_per_sr": 1300, "total_efficiency_1e-9_per_cm_per_sr": 7200, "lines": [{"frequency_cm-1": 88, "symmetry": "A2", "area_percent_of_strongest": 5, "kinetic_energy_and_motion": "Zr 45%, W 44%"}, {"frequency_cm-1": 122, "symmetry": "A1", "area_percent_of_strongest": 6, "kinetic_energy_and_motion": "W 56%, Zr 31%; shifts WN₄ groups"}, {"frequency_cm-1": 130, "symmetry": "B1", "area_percent_of_strongest": "<1", "kinetic_energy_and_motion": "Zr 88%"}, {"frequency_cm-1": 134, "symmetry": "A1", "area_percent_of_strongest": 7, "kinetic_energy_and_motion": "Zr 63%, W 25%"}, {"frequency_cm-1": 138, "symmetry": "A2", "area_percent_of_strongest": 10, "kinetic_energy_and_motion": "Zr 58%, W 32%"}, {"frequency_cm-1": 139, "symmetry": "B2", "area_percent_of_strongest": "<1", "kinetic_energy_and_motion": "W 67%, Zr 21%; shifts WN₄ groups"}, {"frequency_cm-1": 140, "symmetry": "B1", "area_percent_of_strongest": 1, "kinetic_energy_and_motion": "Zr 65%, W 27%"}, {"frequency_cm-1": 167, "symmetry": "A2", "area_percent_of_strongest": 3, "kinetic_energy_and_motion": "Zr 80%"}, {"frequency_cm-1": 170, "symmetry": "B2", "area_percent_of_strongest": "<1", "kinetic_energy_and_motion": "Zr 72%, W 21%"}, {"frequency_cm-1": 172, "symmetry": "A1", "area_percent_of_strongest": 12, "kinetic_energy_and_motion": "Zr 67%, W 25%"}, {"frequency_cm-1": 174, "symmetry": "A2", "area_percent_of_strongest": "<1", "kinetic_energy_and_motion": "Zr 97%"}, {"frequency_cm-1": 179, "symmetry": "B1", "area_percent_of_strongest": 6, "kinetic_energy_and_motion": "Zr 77%, W 18%"}, {"frequency_cm-1": 184, "symmetry": "B2", "area_percent_of_strongest": 9, "kinetic_energy_and_motion": "Zr 92%"}, {"frequency_cm-1": 188, "symmetry": "A1", "area_percent_of_strongest": 21, "kinetic_energy_and_motion": "Zr 69%, N 23%"}, {"frequency_cm-1": 199, "symmetry": "B2", "area_percent_of_strongest": 6, "kinetic_energy_and_motion": "Zr 54%, W 42%"}, {"frequency_cm-1": 204, "symmetry": "A2", "area_percent_of_strongest": 3, "kinetic_energy_and_motion": "Zr 77%, N 23%"}, {"frequency_cm-1": 212, "symmetry": "A1", "area_percent_of_strongest": 34, "kinetic_energy_and_motion": "Zr 76%"}, {"frequency_cm-1": 238, "symmetry": "B2", "area_percent_of_strongest": 2, "kinetic_energy_and_motion": "Zr 96%"}, {"frequency_cm-1": 264, "symmetry": "B1", "area_percent_of_strongest": 3, "kinetic_energy_and_motion": "N 72%, Zr 25%"}, {"frequency_cm-1": 276, "symmetry": "A2", "area_percent_of_strongest": 8, "kinetic_energy_and_motion": "N 85%, Zr 15%; turns WN₄ groups"}, {"frequency_cm-1": 280, "symmetry": "A1", "area_percent_of_strongest": 13, "kinetic_energy_and_motion": "Zr 50%, N 46%"}, {"frequency_cm-1": 293, "symmetry": "B2", "area_percent_of_strongest": "<1", "kinetic_energy_and_motion": "Zr 91%"}, {"frequency_cm-1": 295, "symmetry": "B1", "area_percent_of_strongest": 8, "kinetic_energy_and_motion": "Zr 60%, N 39%"}, {"frequency_cm-1": 301, "symmetry": "A1", "area_percent_of_strongest": 4, "kinetic_energy_and_motion": "Zr 55%, N 38%"}, {"frequency_cm-1": 339, "symmetry": "A2", "area_percent_of_strongest": "<1", "kinetic_energy_and_motion": "N 82%, Zr 18%; stretches Zr–N"}, {"frequency_cm-1": 340, "symmetry": "A1", "area_percent_of_strongest": 15, "kinetic_energy_and_motion": "N 78%, Zr 20%; stretches Zr–N"}, {"frequency_cm-1": 356, "symmetry": "B1", "area_percent_of_strongest": 2, "kinetic_energy_and_motion": "N 77%, Zr 20%; stretches Zr–N"}, {"frequency_cm-1": 377, "symmetry": "B2", "area_percent_of_strongest": 2, "kinetic_energy_and_motion": "N 88%; bends WN₄ groups"}, {"frequency_cm-1": 382, "symmetry": "A1", "area_percent_of_strongest": 10, "kinetic_energy_and_motion": "N 98%; bends WN₄ groups"}, {"frequency_cm-1": 390, "symmetry": "B1", "area_percent_of_strongest": 7, "kinetic_energy_and_motion": "N 98%; stretches Zr–N"}, {"frequency_cm-1": 406, "symmetry": "B2", "area_percent_of_strongest": 10, "kinetic_energy_and_motion": "N 96%; turns WN₄ groups"}, {"frequency_cm-1": 411, "symmetry": "A2", "area_percent_of_strongest": "<1", "kinetic_energy_and_motion": "N 97%; bends WN₄ groups"}, {"frequency_cm-1": 423, "symmetry": "A1", "area_percent_of_strongest": 3, "kinetic_energy_and_motion": "N 90%; stretches Zr–N"}, {"frequency_cm-1": 427, "symmetry": "B1", "area_percent_of_strongest": 3, "kinetic_energy_and_motion": "N 98%; stretches Zr–N"}, {"frequency_cm-1": 430, "symmetry": "A2", "area_percent_of_strongest": 4, "kinetic_energy_and_motion": "N 97%; stretches Zr–N"}, {"frequency_cm-1": 437, "symmetry": "B2", "area_percent_of_strongest": 22, "kinetic_energy_and_motion": "N 99%; bends WN₄ groups"}, {"frequency_cm-1": 449, "symmetry": "B1", "area_percent_of_strongest": 4, "kinetic_energy_and_motion": "N 97%; turns WN₄ groups"}, {"frequency_cm-1": 466, "symmetry": "A2", "area_percent_of_strongest": "<1", "kinetic_energy_and_motion": "N 97%; stretches Zr–N"}, {"frequency_cm-1": 481, "symmetry": "A1", "area_percent_of_strongest": 13, "kinetic_energy_and_motion": "N 87%; bends WN₄ groups"}, {"frequency_cm-1": 483, "symmetry": "A2", "area_percent_of_strongest": 19, "kinetic_energy_and_motion": "N 96%; bends WN₄ groups"}, {"frequency_cm-1": 501, "symmetry": "B1", "area_percent_of_strongest": 39, "kinetic_energy_and_motion": "N 94%; stretches Zr–N"}, {"frequency_cm-1": 505, "symmetry": "A1", "area_percent_of_strongest": 27, "kinetic_energy_and_motion": "N 97%; stretches Zr–N"}, {"frequency_cm-1": 525, "symmetry": "B2", "area_percent_of_strongest": 5, "kinetic_energy_and_motion": "N 92%; bends WN₄ groups"}, {"frequency_cm-1": 548, "symmetry": "B2", "area_percent_of_strongest": 7, "kinetic_energy_and_motion": "N 94%; stretches Zr–N"}, {"frequency_cm-1": 598, "symmetry": "B1", "area_percent_of_strongest": 2, "kinetic_energy_and_motion": "N 95%; stretches Zr–N"}, {"frequency_cm-1": 605, "symmetry": "B2", "area_percent_of_strongest": 2, "kinetic_energy_and_motion": "N 97%; stretches Zr–N"}, {"frequency_cm-1": 678, "symmetry": "A1", "area_percent_of_strongest": 28, "kinetic_energy_and_motion": "N 95%; stretches Zr–N"}, {"frequency_cm-1": 693, "symmetry": "B2", "area_percent_of_strongest": "<1", "kinetic_energy_and_motion": "N 94%; stretches W–N antisymmetrically"}, {"frequency_cm-1": 697, "symmetry": "A1", "area_percent_of_strongest": 13, "kinetic_energy_and_motion": "N 94%; stretches W–N antisymmetrically"}, {"frequency_cm-1": 723, "symmetry": "A2", "area_percent_of_strongest": 11, "kinetic_energy_and_motion": "N 98%; stretches Zr–N"}, {"frequency_cm-1": 757, "symmetry": "B2", "area_percent_of_strongest": 6, "kinetic_energy_and_motion": "N 93%; stretches W–N antisymmetrically"}, {"frequency_cm-1": 780, "symmetry": "A1", "area_percent_of_strongest": 3, "kinetic_energy_and_motion": "N 93%; stretches W–N antisymmetrically"}, {"frequency_cm-1": 789, "symmetry": "B2", "area_percent_of_strongest": 1, "kinetic_energy_and_motion": "N 98%; stretches Zr–N"}, {"frequency_cm-1": 807, "symmetry": "B1", "area_percent_of_strongest": 2, "kinetic_energy_and_motion": "N 93%; stretches W–N antisymmetrically"}, {"frequency_cm-1": 836, "symmetry": "A2", "area_percent_of_strongest": 5, "kinetic_energy_and_motion": "N 93%; stretches W–N antisymmetrically"}, {"frequency_cm-1": 931, "symmetry": "A1", "area_percent_of_strongest": 100, "kinetic_energy_and_motion": "N 99%; stretches W–N symmetrically"}, {"frequency_cm-1": 943, "symmetry": "B2", "area_percent_of_strongest": 1, "kinetic_energy_and_motion": "N 99%; stretches W–N symmetrically"}], "optical_modes_by_where_symmetry_allows_them": {"Raman": "13A2", "Raman and infrared": "16A1 + 12B1 + 16B2"}, "mean_electronic_permittivity": 8.71}, "structure": {"cell": {"a": 8.592, "b": 10.934, "c": 5.321}, "sites": [["Zr", "4a", 0, 0.0951, 0], ["Zr", "8b", 0.1953, 0.4041, 0.0538], ["W", "4a", 0, 0.299, 0.5816], ["N", "4a", 0, 0.2875, 0.2274], ["N", "4a", 0, 0.4568, 0.7186], ["N", "8b", 0.1616, 0.019, 0.2777], ["N", "8b", 0.1631, 0.2299, 0.7531]], "relaxed_in": "r²SCAN", "starting_structure": "a calculated one from the Alexandria database"}, "ground_state": {"method": "r²SCAN", "program": "dft", "energy_above_hull_meV_per_atom": 0, "magnetic_order": "none"}, "notes_on_the_results": {"notes": ["In the vibration at 931 cm⁻¹, with the largest move of an atom taken as 0.1 Å, the first-order changes of length include +0.05 to +0.10 Å for W–N (1.83 to 1.89 Å long, and changing most at 1.83) and −0.06 to +0.01 Å for Zr–N (2.09 to 2.50 Å long, and changing most at 2.18).", "For the three strongest lines, the sites with at least 15% of the kinetic energy are: N4 (71%) and N2 (17%) in the A1 line at 931 cm⁻¹; N3 (44%) and N4 (36%) in the B1 line at 501 cm⁻¹; Zr2 (40%) and Zr1 (36%) in the A1 line at 212 cm⁻¹. An element's sites are numbered in the structure's order.", "With a least direct gap of only 2.27 eV in r²SCAN, the Raman strengths are rough, and in our test a gap of 1.2 eV gave ZnO the wrong strongest line. They grow fast as a gap narrows, so any error in the gap shows in them, and a laser of 2.33 eV that is near the real gap, or above it, gives other strengths, by resonance."]}, "run_times": {"this_property": ["r²SCAN DFPT Γ-point phonons, permittivity and Born charges with their ground state (20 atoms, 75 k-points, further k-points of its own for the field's response): 78 s on 16 vCPUs (AMD EPYC).", "r²SCAN DFPT Raman tensors and χ⁽²⁾ with their ground state (20 atoms, 80 k-points, further k-points of its own for the field's response): 3.2 min on 16 vCPUs (Intel Xeon).", "Together these used 72 vCPU-minutes."]}}